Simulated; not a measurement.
{"formula": "Fe5Ni6Cu", "space_group": "Cmmm", "property": "orbital make-up of the electronic states", "method": {"name": "r²SCAN, with Löwdin's projections of the states", "program": "our DFT code", "known_error": "In our tests on 61 crystals, our DFT code and VASP agreed within 0.05 eV on a centre and 1 point on a share nine times in ten, but another choice of orbitals often changes a share by 10 to 60% of itself, and typically moves a centre by 0.1 eV, or by 0.3 for an early metal's d and 0.7 for a metal's p."}, "notes": ["Our DFT code projects the states on free atoms' orbitals, made orthogonal by Löwdin's method, and our own script averages over energy, so counts and shares are approximate.", "A shell's centre is the mean energy of the middle 80% of its filled states, over all its element's atoms, and its marks are the means around their 10% and 90% points. Its count includes its share of the bonds, so a formally empty shell has one too.", "Energies are from the Fermi level, and states are counted down to −12 eV. A shell may have gaps between its marks, so its centre is a mean and needn't be a level. Weight in a distant band can pull a mark far out, and the centre too.", "Densities of states are of both spins, and are converged to about 5%, except beside narrow peaks and in dips. Those at the Fermi level are averaged over about 0.1 eV, so beside a steep edge they take in its tail.", "The rest of the states lies in shells that aren't named, such as most elements' outer s, or in no orbital, as between the atoms. Most metals' empty p shells aren't projected on, so their neighbours' counts and shares take in part of that weight.", "The remaining notes are on the crystal's structure and ground state.", "r²SCAN puts the magnetic metals Cr, Fe and Co too low in energy beside many of their compounds, so one that has been made can seem unstable, most of all where that element is among its competing phases.", "r²SCAN can give a metal moments that are too large, or that the real one lacks, and can choose the wrong order."], "values": {"filled_shells": {"Fe 3d": {"electrons_per_atom": 6.7, "centre_eV": -3.25, "lower_mark_eV": -5.2, "upper_mark_eV": -1.1}, "Ni 3d": {"electrons_per_atom": 8.8, "centre_eV": -2.4, "lower_mark_eV": -4.4, "upper_mark_eV": -1.1}, "Cu 3d": {"electrons_per_atom": 9.7, "centre_eV": -3.4, "lower_mark_eV": -4.9, "upper_mark_eV": -1.7}}, "states_at_the_fermi_level_per_eV_per_atom": 0.57, "mean_states_per_eV_per_atom_in_ranges_from_the_fermi_level": {"−1.5 to 0 eV": 1.07, "−0.3 to 0 eV": 0.58, "0 to 0.3 eV": 0.59, "0 to 1.5 eV": 0.82}, "shares_at_the_fermi_level_percent": {"Fe 3d": 43, "Ni 3d": 35, "Cu 3d": 3, "the rest": 19}, "states_at_the_fermi_level_per_eV_per_atom_of_its_element": {"Fe 3d": 0.59, "Ni 3d": 0.39, "Cu 3d": 0.2}}, "structure": {"cell": {"a": 3.586, "b": 10.813, "c": 6.922}, "sites": [["Fe", "2a", 0, 0, 0], ["Fe", "4i", 0, 0.3308, 0], ["Fe", "4j", 0, 0.3383, 0.5], ["Ni", "4l", 0, 0.5, 0.2498], ["Ni", "8n", 0, 0.1677, 0.2556], ["Cu", "2d", 0, 0, 0.5]], "relaxed_in": "r²SCAN", "starting_structure": "a calculated one from the Alexandria database"}, "ground_state": {"method": "r²SCAN", "program": "our DFT code", "energy_above_hull_meV_per_atom": 30, "magnetic_order": "ferromagnetic"}, "notes_on_the_results": {"notes": ["Within 1.5 eV of the Fermi level the density of states, per eV and atom and averaged over about 0.1 eV, is highest (2.87) at the lower end of that range. Within 1.5 eV of the Fermi level it is lowest (0.56) at +0.10 eV."]}, "run_times": {"this_property": ["Our DFT code, r²SCAN single point with density of states (12 atoms, 500 k-points, 3,610-point k-mesh for the density of states, spin-polarised): 1.9 min on 16 vCPUs (AMD EPYC)."]}}